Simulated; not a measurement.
{"formula": "NbBr5", "space_group": "P-1", "property": "relaxed structure and ground state", "method": {"name": "HSEsol", "program": "dft", "in_general": "The crystal is relaxed with density functional theory in a plane-wave PAW code, using HSEsol, a hybrid of PBEsol with a quarter of exact exchange at short range, with spin. DFT starts from a learned potential's guess (PET-MAD or PET-OMat) where that lies near the starting structure, and from the starting structure too where the guess goes far. A few collinear magnetic orders are tried wherever a moment survives, and the relaxation keeps the starting symmetry unless such an order lowers it. All this is at 0 K, for perfectly ordered crystals, without zero-point energy, spin–orbit coupling, a Hubbard U or long-range dispersion forces. Here r²SCAN relaxes each crystal first and searches its magnetic orders. HSEsol then relaxes it again on a coarser k-mesh, and its energy is corrected to the usual mesh by the change that r²SCAN shows between the two. In HSE06, where we tested it, that leaves an error of about 2 meV per atom in an insulator, and up to 20 in a metal. Where both functionals give a crystal no moments and a gap of over 0.15 eV, and r²SCAN shows that the coarser mesh displaces its structure, that is corrected in the same way.", "caveats": ["HSEsol keeps HSE06's screening length, which HSE06's authors chose partly by its agreement with 13 solids' measured band gaps, and this crystal may have been among them."]}, "values": {"volume_Å3_per_atom": 32.7, "density_g_per_cm3": 4.17, "formation_energy_eV_per_atom": -0.974, "band_gap_eV": 2.57, "least_direct_gap_eV": 2.64, "magnetic_order": "none"}, "structure": {"cell": {"a": 6.686, "b": 7.24, "c": 9.731, "alpha": 109.16, "beta": 90.89, "gamma": 116.09}, "sites": [["Nb", "2i", 0.103, 0.217, 0.2208], ["Br", "2i", 0.0766, 0.821, 0.5713], ["Br", "2i", 0.1197, 0.6285, 0.8538], ["Br", "2i", 0.2354, 0.1798, 0.9565], ["Br", "2i", 0.298, 0.0073, 0.2445], ["Br", "2i", 0.4384, 0.5687, 0.3276]], "relaxed_in": "HSEsol", "starting_structure": "a measured one from the Crystallography Open Database", "before_relaxation": {"space_group": "P-1", "cell": {"a": 6.461, "b": 7.031, "c": 9.584, "alpha": 108.84, "beta": 90.89, "gamma": 116.16}, "sites": [["Nb", "2i", 0.1066, 0.2225, 0.2237], ["Br", "2i", 0.0778, 0.815, 0.5637], ["Br", "2i", 0.1233, 0.6183, 0.8526], ["Br", "2i", 0.2479, 0.1873, 0.9552], ["Br", "2i", 0.3074, 0.0057, 0.2482], ["Br", "2i", 0.4542, 0.5844, 0.3336]]}}, "measured": ["Measured at 215 K: a = 6.461 Å, b = 7.031 Å, c = 9.584 Å, α = 108.84°, β = 90.89° and γ = 116.16° (Tragl and Meyer, Zeitschrift für Kristallographie - New Crystal Structures 222, 161, 2007; COD 8102968). The relaxed volume is 8.0% larger. In the measured cell, the relaxed fractional coordinates put every atom within 0.11 Å of its measured place."], "notes_on_the_results": {"notes": ["Relaxed NbBr₅: space group P-1, 12 atoms in the primitive cell, 32.70 Å³ per atom, 4.17 g/cm³", "Neighbours: Nb has 6 Br at 2.40 to 2.70 Å [NbBr₆ octahedron, uneven bonds, angles 79 to 103°]. Br1 has 1 Nb at 2.40 Å. Br2 has 1 Nb at 2.44 Å. Br3 has 2 Nb at 2.69 and 2.70 Å (101° apart). Br4 has 1 Nb at 2.45 Å. Br5 has 1 Nb at 2.40 Å.", "The strongest bonds, judged by their lengths, form separate Nb₂Br₁₀ groups, and the shortest contact between those is Br–Br at 3.79 Å.", "Formation energy: −0.974 eV per atom, from bcc Nb (space group Im-3m) and solid Br₂ (space group Cmce).", "Magnetism: no moments.", "r²SCAN had relaxed the crystal to 33.42 Å³ per atom.", "Band gap (HSEsol): 2.57 eV, indirect, from a point near k = (0.19, −0.24, 0.12) to a point near k = (0.29, 0.19, −0.35). The least direct gap is 2.64 eV, at a point near k = (0.21, −0.32, 0.22). On this structure r²SCAN's gap is 1.91 eV, and its least direct gap is 1.96 eV. Here k is in the reciprocal axes of the conventional cell."]}, "run_times": {"this_calculation": ["r²SCAN single point, 2 runs (12 atoms): 4 s (18 k-points) and 15 s (24 k-points, spin-polarised) on 4 vCPUs.", "r²SCAN single point (12 atoms, 120 k-points): 8 s on 16 vCPUs (Intel Xeon).", "r²SCAN relaxation, 2 runs (12 atoms): 9 s (120 k-points, 2 steps) and 10 s (24 k-points, 7 steps) on 16 vCPUs (Intel Xeon).", "HSEsol relaxation (12 atoms, 18 k-points, 7 steps): 16 min on 16 vCPUs (AMD EPYC).", "r²SCAN single point with band energies, 3 runs (12 atoms, 24 k-points): from 8 s (bands at 106 k-points) to 9 s (bands at 45 k-points) on 16 vCPUs, summing to 26 s.", "HSEsol single point with band energies (12 atoms, 24 k-points, bands at 6 k-points): 1.9 min on 16 vCPUs (AMD EPYC).", "Together these used 5.1 vCPU-hours."]}}